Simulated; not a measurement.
{"formula": "WMo2", "space_group": "Fmmm", "property": "relaxed structure and formation energy", "method": {"name": "r²SCAN", "program": "dft", "known_error": "On alloys and other crystals with few anions or none in our tests, it missed measured formation enthalpies by 0.05 eV per atom and volumes by 1.5% on average. Its competing phases and elements may have used one too. Put on one zero, their energies agreed within 0.13 meV per atom in nine of ten, but about one magnetic run in fifty ended in another state."}, "notes": ["A learned potential took the relaxation's first steps, and DFT finished it. No distortion of lower symmetry was looked for, except any that an order of spins or orbitals brings, so the crystal may be unstable against one.", "The values with spin–orbit coupling rest on a further run, with no atom moved. All the others leave it out.", "The hull is built from a list of measured and predicted phases of these elements, in the same method. Most of those were relaxed by a learned potential and then loosely by DFT, which in a few left the potential's cell as it was.", "In our tests the cohesive energies of 22 transition metals missed by 0.4 eV per atom on average, and a compound carries its elements' errors in proportion.", "The states at the Fermi level are averaged over about 0.1 eV.", "The formation energy is relative to bcc W and bcc Mo."], "structure": {"cell": {"a": 3.157, "b": 4.467, "c": 13.391}, "sites": [["W", "4a", 0, 0, 0], ["Mo", "8i", 0, 0, 0.3332]], "relaxed_in": "r²SCAN", "before_relaxation": {"source": "a calculated one, made by putting other elements into a structure from the Materials Project or the Crystallography Open Database and relaxing it with the learned potential PET-OMat", "space_group": "Fmmm", "cell": {"a": 3.17, "b": 4.484, "c": 13.439}, "sites": [["W", "4a", 0, 0, 0], ["Mo", "8i", 0, 0, 0.3331]]}}, "values": {"formation_energy_eV_per_atom": 0.001, "energy_above_hull_meV_per_atom": 6, "cohesive_energy_eV_per_atom": 6.41, "band_gap_eV": 0.0, "states_at_fermi_level_per_eV_per_atom": 0.48, "unenhanced_sommerfeld_coefficient_mJ_per_K2_per_mol_of_atoms": 1.13, "density_g_per_cm3": 13.21, "volume_Å3_per_atom": 15.74, "magnetic_order": "none", "formation_energy_with_spin_orbit_eV_per_atom": 0.006, "band_gap_with_spin_orbit_eV": 0.0, "states_at_fermi_level_with_spin_orbit_per_eV_per_atom": 0.47, "dimensions_of_bonding": 3, "is_polar": false, "nearest_neighbours_Å": {"Mo–Mo": 2.73, "W–W": 2.74}, "neighbours": {"W": "6 W (4 at 2.74 and 2 at 3.16 Å) and 8 Mo (4 at 2.74 and 4 at 3.16 Å)", "Mo": "10 Mo (6 at 2.73 to 2.74 and 4 at 3.15 to 3.16 Å) and 4 W (2 at 2.74 and 2 at 3.16 Å)"}, "lowest_mixture_of_other_formulas": [{"formula": "WMo", "space_group": "Pm-3m", "share_of_atoms": 0.667, "formation_energy_eV_per_atom": -0.008, "structure_is_from": "OQMD"}, {"formula": "Mo", "share_of_atoms": 0.333}], "energy_above_that_mixture_meV_per_atom": 6}, "notes_on_the_results": {"notes": ["Another structure of this formula, one from Alexandria in space group Cmcm, lies 1 meV per atom above the crystal, which counts as a tie, and has nearly the same volume.", "No lower state came from starting with parallel spins."]}, "run_times": {"relaxation_and_ground_state": ["The learned potential PET-MAD, first guess at the structure, which DFT may not use (3 atoms): 13 s on 4 vCPUs (Intel Xeon).", "r²SCAN single point, 4 runs (3 atoms): from 5 s (189 k-points, spin-polarised) to 8 s (648 k-points, spin-polarised, light settings) on 4 vCPUs (AMD EPYC), summing to 26 s.", "r²SCAN relaxation (3 atoms, 768 k-points, 6 steps): 9 s on 4 vCPUs (AMD EPYC).", "r²SCAN relaxation (3 atoms, 4,608 k-points, 6 steps): 12 s on 16 vCPUs (AMD EPYC).", "r²SCAN single point with band energies (3 atoms, 945 k-points, bands at 711 k-points): 15 s on 4 vCPUs (AMD EPYC).", "r²SCAN single point with density of states (3 atoms, 3,087 k-points): 18 s on 4 vCPUs (AMD EPYC).", "r²SCAN+SOC single point with density of states (3 atoms, 3,087 k-points): 11 s on 16 vCPUs (AMD EPYC).", "Together these used 12 vCPU-minutes."]}}